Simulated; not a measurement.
{"formula": "AlTi4N3", "space_group": "P6_3/mmc", "property": "Bader charges", "method": {"name": "r²SCAN, with Bader's analysis of the density", "program": "our DFT code", "known_error": "In our tests on over 100 crystals, our DFT code's and VASP's mean charges of an element differed by 0.01 e in the median, and by about 0.3 e at most, in perchlorates, where our DFT code's match a calculation with all the electrons."}, "notes": ["Sites are numbered by element in the order of the structure's list, and are given only where an element's atoms differ by 0.05 e or more.", "A Bader charge is not an oxidation state: in a salt it's usually smaller, and in an alloy it also counts how the atoms share the space.", "Our own script averages the atoms' charges, and gives any maximum of the density on a bond between two like atoms of a non-metal or metalloid to those atoms.", "Electrons between the atoms, as in an electride, count as an atom's unless the density has a maximum there."], "caution": "The crystal's structure or ground state is in some doubt; see the notes after the results.", "values": {"mean_charges_e": {"Al": -0.82, "Ti": 1.59, "N": -1.84}, "charges_of_unlike_sites_e": {"Ti1": 1.35, "Ti2": 1.82, "N1": -1.8, "N2": -1.86}, "mean_basin_volumes_Å3": {"Al": 20.7, "Ti": 8.9, "N": 11.2}}, "structure": {"cell": {"a": 2.98, "c": 23.405}, "sites": [["Al", "2c", "1/3", "2/3", 0.25], ["Ti", "4e", 0, 0, 0.1544], ["Ti", "4f", "1/3", "2/3", 0.0539], ["N", "2a", 0, 0, 0], ["N", "4f", "1/3", "2/3", 0.6052]], "relaxed_in": "r²SCAN", "starting_structure": "a measured one from the Crystallography Open Database"}, "ground_state": {"method": "r²SCAN", "program": "our DFT code", "energy_above_hull_meV_per_atom": 0, "magnetic_order": "none"}, "notes_on_the_results": {"notes": ["The remaining notes are on the crystal's structure and ground state.", "The ground state's bands, in r²SCAN, touch or overlap only slightly, and that functional can close a real gap."]}, "run_times": {"this_property": ["Our DFT code, r²SCAN single point with Bader charges (16 atoms, 867 k-points): 10 s on 16 vCPUs (Intel Xeon)."]}}